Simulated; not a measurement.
{"formula": "CsFe(SeO4)2", "space_group": "P-3m1", "property": "magnetic ground state among collinear orders", "method": {"name": "r²SCAN+U (U = 2.5 eV on Fe)", "program": "dft", "known_error": "On oxides and halides with a U in our tests, it told rightly whether a magnet has a net moment or is an antiferromagnet in 158 of 184, missed measured ordered moments by 0.3 μB on average, and gave an order to 10 of 11 that really have none. Its competing phases and elements may have used one too. Put on one zero, their energies agreed within 0.13 meV per atom in nine of ten, but about one magnetic run in fifty ended in another state."}, "notes": ["The moments are spins alone, and a site's is that within a sphere whose radius is about 0.4 of its atom's shortest bond.", "A label such as O2 counts that element's sites, in the structure's order.", "In our tests on oxides, the gap in r²SCAN with a U missed measured ones by 0.5 eV on average, and was about as often too wide as too narrow."], "caution": "Some of these results are doubtful; see the notes after them.", "values": {"magnetic_order": "antiferromagnetic", "kind_of_order_is_decided_in_this_method": true, "net_moment_μB_per_formula_unit": 0.0, "site_moments_μB": {"Fe": [4.05, -4.05], "O2": [0.06, -0.06]}, "list_of_orders": [{"order": "the ground state's order (spins opposed in 2/3 of the Fe–Fe pairs at 5.41 Å and none at 8.56 Å)", "energy_meV_per_magnetic_atom": -8.7}, {"order": "spins opposed in 2/3 of the Fe–Fe pairs at 5.41 Å and all at 8.56 Å", "energy_meV_per_magnetic_atom": -8.7}, {"order": "spins opposed in none of the Fe–Fe pairs at 5.41 Å and all at 8.56 Å", "energy_meV_per_magnetic_atom": 0.0}, {"order": "parallel spins", "energy_meV_per_magnetic_atom": 0}]}, "structure": {"cell": {"a": 5.412, "c": 8.556}, "sites": [["Cs", "1a", 0, 0, 0], ["Fe", "1b", 0, 0, 0.5], ["Se", "2d", "1/3", "2/3", 0.295], ["O", "2d", "1/3", "2/3", 0.1063], ["O", "6i", 0.1672, 0.8328, 0.3569]], "relaxed_in": "r²SCAN+U (U = 2.5 eV on Fe)", "starting_structure": "a calculated one from the Materials Cloud three-dimensional crystals database, as copied in the data set Massive Atomic Diversity"}, "ground_state": {"method": "r²SCAN+U", "program": "dft", "energy_above_hull_meV_per_atom": 46}, "notes_on_the_results": {"notes": ["By their coarse meshes of k-points, the list's energies can be several meV off.", "The crystal lies 46 meV per atom above another structure of this formula, one from Alexandria in space group R-3.", "Spins are opposed in 2/3 of the Fe–Fe pairs at 5.41 Å. The spins form alternating (100) layers, 4.7 Å apart.", "This is the lowest state found from five collinear starts. The list's distances and energies, per Fe, are from rougher runs with fewer k-points, on the structure relaxed from parallel spins. With the full k-points, and relaxed only where that promised a gain, this state lies 8.7 meV per Fe below parallel spins. Relaxing this order promised next to no gain, so its structure is the one to which the parallel start relaxed. The list leaves out the state without moments, which lies at +3521.", "By our own fit to the orders' energies, the Fe–Fe pairs at 5.41 Å favour opposed spins, yet this order has 1/3 of them parallel. So a non-collinear order, which this search leaves out, is likely to be lower."]}}